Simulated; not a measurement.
{"formula": "InGaN2", "space_group": "I-42d", "property": "vacancy", "of": {"defect": "In vacancy", "charge": 0}, "method": {"name": "r²SCAN supercell, relaxed in a fixed cell", "program": "dft", "known_error": "In 25 pure metals the vacancy's energy was 0.3 eV from the measured one on average and up to 1.1 eV off, and five vacancies other than O's in compounds with a gap were 0.2 to 1.1 eV too low; no alloy or metallic compound was checked, and of magnetic compounds only two oxides, whose O vacancies were 0.3 and 0.9 eV too high."}, "notes": ["It is in a supercell of 80 atoms that repeats every 10.5 Å.", "In the compound the chemical potential of In is at most its element's, and wherever it is lower, the vacancy costs less by as much.", "Only the neutral defect was calculated, though in a crystal with a gap a charged one may cost less."], "values": {"formation_energy_with_its_atom_put_in_its_element_eV": 6.08, "the_same_with_no_atom_moved_eV": 6.56, "element_as": "tetragonal In (space group I4/mmm)", "change_of_net_moment_muB": 3.0}, "structure": {"cell": {"a": 4.771, "c": 9.364}, "sites": [["In", "4a", 0, 0, 0], ["Ga", "4b", 0, 0, 0.5], ["N", "8d", 0.2863, 0.25, 0.125]], "relaxed_in": "r²SCAN", "starting_structure": "a calculated one from the Alexandria database"}, "ground_state": {"method": "r²SCAN", "program": "dft", "energy_above_hull_meV_per_atom": 33, "magnetic_order": "none"}, "notes_on_the_results": {"notes": ["Relaxing moves the nearest atoms: 4 N by 0.18 Å outwards.", "The crystal's gap in r²SCAN is 0.77 eV, and the vacancy leaves 1.0 electrons in it, about 0.2 eV above the valence band.", "A learned potential (PET-OMat) gave DFT its first guess, and found no other low minimum by pushing the atoms around this vacancy. Two further starting structures for DFT had a new bond between two of the vacancy's anions. Those gave no clearly lower form. Also relaxed: the same site from a starting structure with bonded anions, 1.17 eV higher (its largest move is N's 1.39 Å, its shortest new contact is N–N at 1.30 Å and its highest filled level lies about 1.2 eV above the valence band); the same site from a starting structure with bonded anions, 1.21 eV higher (its largest move is N's 1.25 Å, its shortest new contact is N–N at 1.28 Å and its highest filled level lies about 1.6 eV above the valence band).", "The remaining notes are on the crystal's structure and ground state.", "At its size, the gap in r²SCAN is typically 20 to 40% too narrow, by our tests, and can be under half the real one."]}, "run_times": {"this_property": ["The learned potential PET-OMat, relaxations of a supercell with a vacancy (79 atoms, 1 defect position): 47 s on 16 vCPUs (AMD EPYC).", "r²SCAN relaxation in a fixed cell, 7 runs (12 k-points): from 57 s (80 atoms, 4 steps) to 2.8 min (79 atoms, 8 steps) on 16 vCPUs (AMD EPYC), summing to 14 min.", "r²SCAN single point, 9 runs (79 atoms, spin-polarised): from 57 s (12 k-points) to 4.9 min (48 k-points) on 16 vCPUs (AMD EPYC), summing to 16 min.", "r²SCAN single point, 2 runs (8 atoms): 14 s (120 k-points) and 35 s (480 k-points) on 4 vCPUs (AMD EPYC).", "Together these used 8.3 vCPU-hours.", "Its runs, timed or not, include those on the perfect crystal, but not any shared ones behind its element's energy."]}}